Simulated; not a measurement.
{"formula": "KBaAsS4", "space_group": "P2_1/m", "property": "orbital make-up of the electronic states", "method": {"name": "r²SCAN+rVV10, with Löwdin's projections of the states", "program": "our DFT code", "known_error": "In our tests on 61 crystals, our DFT code and VASP agreed within 0.05 eV on a centre and 1 point on a share nine times in ten, but another choice of orbitals often changes a share by 10 to 60% of itself, and typically moves a centre by 0.1 eV, or by 0.3 for an early metal's d and 0.7 for a metal's p."}, "notes": ["Our DFT code projects the states on free atoms' orbitals, made orthogonal by Löwdin's method, and our own script averages over energy, so counts and shares are approximate.", "A shell's centre is the mean energy of the middle 80% of its filled states, over all its element's atoms, and its marks are the means around their 10% and 90% points. Its count includes its share of the bonds, so a formally empty shell has one too.", "Energies are from the valence-band top, and states are counted down to −17 eV. A shell may have gaps between its marks, so its centre is a mean and needn't be a level. Weight in a distant band can pull a mark far out, and the centre too.", "The shares of the highest filled and the lowest empty state are means over any states that are degenerate with them. Those within 0.3 eV can differ, since a flatter band nearby can outweigh that state.", "The rest of the states lies in shells that aren't named, such as most elements' outer s, or in no orbital, as between the atoms. Most metals' empty p shells aren't projected on, so their neighbours' counts and shares take in part of that weight.", "The empty d shell of Ba is projected on for the shares, and not for the counts.", "The d shell of Ba is wide enough to take in part of the neighbours' states, so its weight in the filled states can be too high.", "These states are calculated without spin–orbit coupling, which would split Ba 5p.", "The remaining notes are on the crystal's structure and ground state.", "The gap in r²SCAN+rVV10 is typically 20 to 30% too narrow, by our tests."], "structure": {"cell": {"a": 6.766, "b": 6.785, "c": 8.99, "beta": 107.4}, "sites": [["K", "2e", 0.2074, 0.25, 0.4271], ["Ba", "2e", 0.2797, 0.25, 0.9596], ["As", "2e", 0.6914, 0.25, 0.7823], ["S", "2e", 0.8409, 0.25, 0.0361], ["S", "2e", 0.9094, 0.25, 0.6506], ["S", "4f", 0.5084, 0.0048, 0.2682]], "relaxed_in": "r²SCAN+rVV10", "starting_structure": "a calculated one from the Alexandria database"}, "values": {"filled_shells": {"K 3p": {"electrons_per_atom": 6.0, "centre_eV": -12.88, "lower_mark_eV": -13.0, "upper_mark_eV": -12.6}, "Ba 5p": {"electrons_per_atom": 6.0, "centre_eV": -11.76, "lower_mark_eV": -12.6, "upper_mark_eV": -11.2}, "As 4s": {"electrons_per_atom": 1.4, "centre_eV": -12.83, "lower_mark_eV": -15.3, "upper_mark_eV": -7.9}, "As 4p": {"electrons_per_atom": 2.8, "centre_eV": null, "lower_mark_eV": null, "upper_mark_eV": -3.9}, "S 3p": {"electrons_per_atom": 4.8, "centre_eV": -1.68, "lower_mark_eV": -4.8, "upper_mark_eV": -0.5}}, "shares_within_0.3_eV_of_the_valence_band_top_percent": {"S 3p": 95, "Ba 5d": 3, "the rest": 2}, "shares_within_0.3_eV_of_the_conduction_band_bottom_percent": {"S 3p": 54, "As 4s": 27, "Ba 5d": 6, "As 4p": 1, "the rest": 13}, "shares_of_the_highest_filled_state_percent": {"S 3p": 97, "Ba 5d": 1, "the rest": 2}, "shares_of_the_lowest_empty_state_percent": {"S 3p": 53, "As 4s": 29, "Ba 5d": 7, "the rest": 11}}, "ground_state": {"method": "r²SCAN+rVV10", "program": "our DFT code", "energy_above_hull_meV_per_atom": 0, "magnetic_order": "none"}, "notes_on_the_results": {"notes": ["Part of As 4p lies far down, among the s bands, which pull its lower mark down to −12.5 eV, and can pull its centre too, which comes out at −6.66 eV, so neither is given as a value.", "The highest energy at which K 3p holds most of the states is −12.75 eV, with no empty range between that and the next filled states. The highest energy at which Ba 5p holds most of the states is −11.10 eV, and the next band begins 2.70 eV above that."]}, "run_times": {"this_property": ["Our DFT code, r²SCAN+rVV10 single point with density of states, 2 runs (14 atoms, 48 k-points, 504-point k-mesh for the density of states): 27 to 39 s each on 16 vCPUs.", "Of these, the runs added for the analysis of the shells (methods run: r²SCAN+rVV10) used 7.2 vCPU-minutes.", "Of these, the runs added for the analysis of the band edges (methods run: r²SCAN+rVV10) used 10 vCPU-minutes.", "A calculation may also rest on runs that weren't added for it."]}}